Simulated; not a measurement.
{"formula": "In2ZrBr6", "space_group": "P4/mnc", "property": "phonon spectrum", "method": {"name": "harmonic phonons by finite displacements in r²SCAN+rVV10", "program": "Our DFT code for the forces and phonopy 4.13 for the interpolation, with our own scripts for the force constants and sums", "known_error": "In our tests of r²SCAN, 11 of 136 crystals with a measured structure had an imaginary mode, and in 7 crystals whose lowest mode was at 20i to 73i cm⁻¹, VASP's lay within 9 cm⁻¹ of it."}, "notes": ["The force constants are from frozen waves at 6 distinct wavevectors, on a superlattice that is at least 14 Å across.", "The LO–TO splitting is from Born charges and ε∞ found by perturbation theory in our DFT code with r²SCAN.", "The optical frequencies at Γ are without the shift of the longitudinal modes.", "The zone's boundary is listed only where a wave doubles the cell.", "The dispersion's lines are in the reciprocal axes of the conventional cell, and run from Γ up to the wave that doubles the primitive cell. A point with * is interpolated, which is least sure for the lowest branches, and can make a real mode imaginary. At ζ = 0 the longitudinal modes have their shift for that direction.", "A negative frequency is an imaginary one.", "The remaining notes are on the crystal's structure and ground state.", "A real form can lie above another if it is made at high pressure or temperature. DFT can also misrank two forms, as r²SCAN puts rutile above anatase, and hcp Co above bcc.", "The gap of a halide in r²SCAN+rVV10 is typically 25 to 35% too narrow, by our tests."], "caution": "Some of these results are doubtful; see the notes after them.", "structure": {"cell": {"a": 7.206, "c": 10.891}, "sites": [["In", "4d", 0, 0.5, 0.25], ["Zr", "2a", 0, 0, 0], ["Br", "4e", 0, 0, 0.2424], ["Br", "8h", 0.1943, 0.3071, 0]], "relaxed_in": "r²SCAN+rVV10", "starting_structure": "a calculated one from the Materials Project"}, "values": {"has_imaginary_modes": true, "most_imaginary_frequency_cm-1": -20, "most_imaginary_at": "Γ", "highest_frequency_cm-1": 255, "optical_frequencies_at_gamma_cm-1": [-20, -20, 14, 14, 18, 18, 20, 20, 21, 22, 28, 28, 33, 33, 33, 38, 52, 52, 54, 54, 56, 57, 62, 67, 67, 73, 74, 92, 92, 96, 96, 103, 104, 105, 105, 105, 106, 106, 109, 158, 160, 162, 173, 200, 205, 219, 222, 222, 226, 226, 228], "highest_longitudinal_frequency_at_gamma_cm-1": 255, "frequencies_at_zone_boundary_cm-1": {"Z": [-3, -3, -3, -3, 18, 18, 18, 18, 24, 24, 24, 24, 28, 28, 35, 35, 38, 38, 38, 38, 51, 51, 62, 62, 62, 62, 65, 65, 72, 72, 94, 94, 94, 94, 106, 106, 106, 106, 108, 108, 109, 109, 161, 161, 165, 165, 202, 202, 224, 224, 224, 224, 238, 238], "X": [12, 12, 17, 17, 18, 18, 21, 21, 26, 26, 32, 32, 36, 36, 38, 38, 42, 42, 43, 43, 49, 49, 60, 60, 66, 66, 66, 66, 70, 70, 93, 93, 99, 99, 100, 100, 102, 102, 104, 104, 110, 110, 162, 162, 166, 166, 200, 200, 218, 218, 220, 220, 248, 248], "A": [14, 14, 19, 19, 20, 20, 20, 20, 30, 30, 31, 31, 31, 31, 46, 46, 46, 46, 50, 50, 50, 50, 62, 62, 66, 66, 75, 75, 75, 75, 94, 94, 97, 97, 97, 97, 102, 102, 104, 104, 104, 104, 162, 162, 169, 169, 198, 198, 219, 219, 235, 235, 235, 235], "R": [15, 15, 16, 16, 20, 20, 21, 21, 26, 26, 29, 29, 29, 29, 32, 32, 39, 39, 48, 48, 55, 55, 60, 60, 63, 63, 69, 69, 71, 71, 93, 93, 97, 97, 98, 98, 102, 102, 103, 103, 112, 112, 163, 163, 166, 166, 200, 200, 214, 214, 219, 219, 252, 252], "M": [15, 15, 18, 18, 20, 20, 21, 21, 22, 22, 25, 25, 42, 42, 45, 45, 48, 48, 49, 49, 55, 55, 65, 65, 65, 65, 72, 72, 75, 75, 89, 89, 95, 95, 102, 102, 103, 103, 104, 104, 106, 106, 158, 158, 173, 173, 198, 198, 217, 217, 229, 229, 240, 240]}, "dispersion_cm-1": {"(ζ, 0, 0)": {"ζ = 0": [-20, -20, 0, 0, 0, 14, 18, 18, 18, 20, 21, 22, 28, 28, 32, 33, 33, 38, 52, 52, 54, 54, 56, 57, 57, 62, 67, 67, 73, 74, 92, 92, 96, 96, 103, 103, 105, 105, 105, 106, 109, 112, 158, 160, 162, 173, 200, 205, 219, 222, 222, 226, 228, 255], "ζ = 1/4*": [-15, -9, 12, 14, 18, 18, 19, 20, 21, 26, 27, 29, 30, 31, 31, 34, 38, 44, 47, 48, 50, 56, 57, 59, 61, 63, 67, 68, 70, 70, 92, 95, 95, 98, 101, 101, 104, 104, 105, 106, 109, 111, 159, 162, 164, 168, 199, 203, 219, 220, 223, 225, 233, 254], "ζ = 1/2": [12, 12, 17, 17, 18, 18, 21, 21, 26, 26, 32, 32, 36, 36, 38, 38, 42, 42, 43, 43, 49, 49, 60, 60, 66, 66, 66, 66, 70, 70, 93, 93, 99, 99, 100, 100, 102, 102, 104, 104, 110, 110, 162, 162, 166, 166, 200, 200, 218, 218, 220, 220, 248, 248]}, "(ζ, ζ, 0)": {"ζ = 0": [-20, -20, 0, 0, 0, 14, 18, 18, 18, 20, 21, 22, 28, 28, 32, 33, 33, 38, 52, 52, 54, 54, 56, 57, 57, 62, 67, 67, 73, 74, 92, 92, 96, 96, 103, 103, 105, 105, 105, 106, 109, 112, 158, 160, 162, 173, 200, 205, 219, 222, 222, 226, 228, 255], "ζ = 1/4*": [-8, 8, 13, 17, 17, 18, 21, 23, 25, 27, 30, 31, 34, 37, 38, 39, 40, 43, 45, 48, 50, 53, 60, 63, 63, 65, 66, 68, 69, 70, 90, 92, 98, 100, 101, 101, 103, 104, 104, 105, 108, 109, 158, 161, 167, 169, 198, 202, 218, 223, 228, 229, 231, 247], "ζ = 1/2": [15, 15, 18, 18, 20, 20, 21, 21, 22, 22, 25, 25, 42, 42, 45, 45, 48, 48, 49, 49, 55, 55, 65, 65, 65, 65, 72, 72, 75, 75, 89, 89, 95, 95, 102, 102, 103, 103, 104, 104, 106, 106, 158, 158, 173, 173, 198, 198, 217, 217, 229, 229, 240, 240]}, "(0, 0, ζ)": {"ζ = 0": [-20, -20, 0, 0, 0, 14, 14, 18, 18, 20, 20, 21, 28, 28, 33, 33, 33, 38, 52, 52, 54, 54, 56, 57, 62, 66, 67, 67, 73, 74, 92, 92, 96, 96, 103, 105, 105, 105, 106, 106, 109, 114, 158, 160, 162, 173, 200, 205, 222, 222, 226, 226, 228, 246], "ζ = 1/4*": [-16, -16, 8, 8, 16, 16, 18, 18, 19, 19, 20, 23, 30, 30, 31, 31, 31, 39, 47, 47, 54, 57, 58, 58, 60, 65, 65, 68, 71, 74, 92, 92, 95, 95, 105, 105, 105, 106, 106, 106, 109, 113, 160, 160, 162, 170, 200, 204, 223, 223, 226, 226, 231, 244], "ζ = 1/2": [-3, -3, -3, -3, 18, 18, 18, 18, 24, 24, 24, 24, 28, 28, 35, 35, 38, 38, 38, 38, 51, 51, 62, 62, 62, 62, 65, 65, 72, 72, 94, 94, 94, 94, 106, 106, 106, 106, 108, 108, 109, 109, 161, 161, 165, 165, 202, 202, 224, 224, 224, 224, 238, 238]}}, "density_of_states": {"bin_width_cm-1": 20, "percent_of_modes": [11, 19, 12, 13, 9, 13, 0, 1, 6, 2, 5, 5, 3], "percent_imaginary": 0.8}, "mean_frequency_cm-1": null, "zero_point_energy_meV_per_atom": null, "vibrational_entropy_J_per_K_mol_atoms": null, "isochoric_heat_capacity_J_per_K_mol_atoms": null}, "ground_state": {"method": "r²SCAN+rVV10", "program": "our DFT code", "energy_above_hull_meV_per_atom": 6, "magnetic_order": "none"}, "notes_on_the_results": {"notes": ["There are imaginary modes at 2 of the 6 wavevectors that were calculated. The lowest calculated mode is 20i cm⁻¹ at Γ. It has 58% of its kinetic energy on Br and 42% on In. So the crystal would probably distort at 0 K, unless zero-point motion prevents it. Heat can make such a structure stable, which harmonic phonons can't show.", "The sums over the modes don't count as values, since they need every mode to be real. With every imaginary mode, which is 0.8% of all, taken as a real one of the same size, the sums over the zone give a mean frequency of 90 cm⁻¹, a zero-point energy of 16.7 meV per atom, and at 298 K an entropy of 54.3 and a heat capacity of 24.4 J/(K·mol of atoms). The lowest gap in the spectrum runs from 75 to 89 cm⁻¹.", "The remaining notes are on the crystal's structure and ground state.", "The crystal lies 6 meV per atom above another structure of this formula, one from OQMD in space group P2_1/c."]}, "run_times": {"this_property": ["Our DFT code, r²SCAN+rVV10 single point (18 atoms, 64 k-points): 15 s on 4 vCPUs (AMD EPYC).", "Our DFT code, r²SCAN+rVV10 single point, 39 runs: from 14 s (18 atoms, 64 k-points) to 70 s (36 atoms, 32 k-points) on 16 vCPUs (AMD EPYC), summing to 24 min.", "Our DFT code, r²SCAN DFPT permittivity and Born charges with their ground state (18 atoms, 36 k-points, further k-points of its own for the field's response): 27 s on 16 vCPUs (AMD EPYC).", "phonopy, phonon spectrum and thermal properties from given force constants (18 atoms): 3 s on 4 vCPUs (AMD EPYC).", "phonopy, phonon density of states from given force constants (18 atoms): 2 s on 4 vCPUs (AMD EPYC).", "phonopy, phonon dispersion from given force constants (18 atoms): 2 s on 4 vCPUs (AMD EPYC).", "Together these used 6.5 vCPU-hours."]}}